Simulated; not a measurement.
{"title": "A matched pair for the selective deposition of In₂O₃: InMe₃, with no inhibitor, on Mo(110) and on Al₂O₃", "precursor": "InMe₃ [trimethylindium]", "series": ["Selective deposition: each precursor, with no inhibitor, on two surfaces. The first is bare Mo(110), and the second is amorphous Al₂O₃ with 7.2 OH per nm²"], "method": "Plane-wave PAW DFT, on periodic slabs. Learned potentials quenched any glass and proposed the poses and paths, and r²SCAN+rVV10 refined the lowest, so it gives the structures, bond lengths and charges. The other functionals' energies are single points on those structures, with hybrids only where the slab has a gap. A lower pose or path may exist, and only a few sorts of first reaction were searched.", "known_errors": "Such calculations failed our test of whether they predict a measured selectivity. A kinetic rule, which we fixed beforehand, turned their energies into a call of growth on one surface, on the other, or with no selectivity. It was right for 22 of 50 published cases (44%), where always saying “no selectivity” is right for 25. Of the 25 selective cases it got 6 and had 3 backwards, and it called 9 of the other 25 selective. Where all the functionals agreed it was right for 19 of 38. On 24 further cases it got 11, as does that same guess. This tests the slabs, the energies and that rule together, and says nothing of any one energy's accuracy. The simpler comparisons of rates that are given here weren't tested themselves, and neither they nor the methods' agreement should be read as a forecast of whether or where a film grows. Each surface is one small, ideal patch, which is taken to stay as it is. A rate is that of the most reactive site that was found, however scarce, so a face with few such sites can seem as reactive as one with many. Steps, grain boundaries, dirt, later reactions, the precursor's decomposition in the gas and the growth of nuclei are left out, so a ratio of first steps' rates isn't a film's selectivity. This method's transition states missed our check against measurements: r²SCAN+rVV10 put 18 of 19, mostly of small molecules on silicon and metals, lower against the gas than experiments do, and was off by 0.38 eV on average (76% of their mean size, or 3.7 decades in a rate at 250 °C), and rev-vdW-DF2 by 0.30 eV (59%). A second check judged r²SCAN+rVV10's mean errors by pass marks that we fixed beforehand. Its measurements are mostly of small molecules, and its desorptions mostly of weakly bound ones, near 200 K. The 55 free-energy barriers to desorption from metals were 22% off, mostly too high, which passes, but is no better than guessing one value for all (rev-vdW-DF2 was 30% off, mostly too low, and misses). Without Au and Ag r²SCAN+rVV10's error is 32%, which would miss. The 31 on bare oxides and graphite were 18% off, which passes (rev-vdW-DF2 was 29% off, and misses). The 20 prefactors of desorption were 1.5 decades off, mostly too high, which only just passes, but is no better than guessing one value for all. The 16 free-energy barriers to a first reaction on metals were 26% off, mostly too low, which misses (rev-vdW-DF2 was 26% off, mostly too low, and misses). The 14 free-energy barriers to a layer's decomposition on metals were 51% off, mostly too high, which misses, and is no better than guessing one value for all (rev-vdW-DF2 was 50% off, and misses). The worst was four times too high, in a perfect layer that left its fragments no free site, and 3 more layers gave no value. The 10 chances that a precursor reacts at a collision were 4.2 decades off, too high in 8, which misses, and is no better than guessing one value for all (rev-vdW-DF2 was 4.0 decades off, too high in 8, and misses). About half of those references are our estimates from the dose that saturates a face, whereas the calculation is for its best site. The 12 chances that H₂ or CH₄ reacts at a collision with a metal were 1.6 decades off, too high in 12, which passes (rev-vdW-DF2 was 1.0 decades off, too high in 10, and passes). The 43 full layers' densities were 27% off, which misses. On metals the outcome was right for 42 of 43 molecules that react on heating, and 18 of 27 that leave whole, which misses. Another 5 of its slowest cases hadn't ended. No rate was checked for a precursor of Mo, Ru or Hf, on a native oxide, or for any precursor on a layer. The Al₂O₃ slab isn't in its lowest form. The values here count from the slab as it was prepared, unless they say otherwise.", "definitions": "Energies are electronic ones, in eV, with no zero-point term. A binding energy, a top and a reaction energy count from the surface and the molecule apart, and are negative where they lie lower. A reaction's top is its highest saddle, or what stands in for one, and its products may lie higher still. Its barrier is that top above the whole molecule's bound state, as it's given. No barrier was searched between that state and the gas or a path's start, so the desorption barrier is taken as the binding's size. A reaction's values are those of the site where its path was followed, and its product may lie lower at another. A table of the fastest reaction's rates takes each method's own fastest at each temperature. A star marks what is bound to the surface, and ·H a molecule or ligand that has taken up a hydrogen.", "rates": {"about": "Rates are by transition-state theory, from each named method's energies on r²SCAN+rVV10's structures, with a value for each temperature. The spread is the range of the methods' logarithms. rev-vdW-DF2 and optB88-vdW are close kin, so their agreement shows little. Gases are ideal, with their translation, rigid rotation, symmetry number and spin. Calculated vibrations are r²SCAN+rVV10's harmonic ones, of the whole molecule and of the surface's light atoms that it engages. A small imaginary one counts as real, and any under 50 cm⁻¹ is raised to that. Estimated vibrations come from a rule of ours, which turns a gas's rigid motions into soft vibrations and is fitted to calculated ones, so their prefactors are only typical ones. On 919 calculated states, most of them outside that fit, it misses the free energy's thermal part by 12% on average (about 13-fold in a rate at 280 °C), and by far more with bulky ligands, so it's shifted to match a like calculated state where there is one. Every site is taken to cover 0.2 nm², to match the calculated one, to ignore its neighbours and to trap each molecule that strikes it while it's empty. Desorption follows from that by detailed balance. “At once” marks a constant over kT/h, about 10¹³ s⁻¹, where this theory fails and no spread is given. A reaction's rate is how fast an unreacted site is converted for good, if that were its only reaction. A product can fall back until its by-product leaves, or until a further step uses it up, which is assumed to take a second. Only the time that a site spends unreacted is counted, so a rate can exceed that step's. A reaction with no barrier, whose product lies below the bound molecule, is taken straight from the gas, with no wait as that molecule, so its rate is an upper limit. The rate includes the wait for a molecule, so it can't exceed the collisions, and methods that all reach that limit may still differ on the barrier. Tunnelling, other conformers and a weakly bound molecule's free gliding are left out, so the spread isn't the whole error. These are single steps on an ideal face, and not rates of growth.", "celsius": [150, 250, 350], "pressures_Pa": {"precursor": 10}}, "surfaces": {"Mo(110)": {"is": "bare Mo(110)", "work_function_eV": {"r²SCAN+rVV10": 4.74}}, "Al₂O₃": {"is": "amorphous Al₂O₃ with 7.2 OH per nm²", "note": "This is one patch of 1.1 nm² of one glass, whose sites differ from each other and from other patches'.", "slab's_band_edges_from_the_vacuum_eV": {"r²SCAN+rVV10": {"highest_filled": -6.72, "lowest_empty": -2.14}, "HSE06-D3(BJ)": {"highest_filled": -7.6, "lowest_empty": -1.92}}}}, "precursor_on_the_clean_surfaces": {"Al₂O₃": {"doubts": ["Some of these results are doubtful; see the notes after them."], "whole_molecule": {"held_by": "1 bond between its In and the face's O", "shortest_distances_Å": {"its In to the face's O": 2.29}, "bader_charge_of_the_bound_molecule_e": -0.04, "binding_energy_eV": {"r²SCAN+rVV10": -1.33, "rev-vdW-DF2": -1.04, "optB88-vdW": -1.24, "HSE06-D3(BJ)": -1.37, "ωB97M-V": -1.36, "spread": "0.33 eV (25%)"}, "vibrations": "calculated", "desorption": {"log10_prefactor_per_second_at_250_C": 18.0, "log10_rate_constant_per_second": {"r²SCAN+rVV10": [3.6, 6.4, 8.3], "rev-vdW-DF2": [7.2, 9.3, 10.7], "optB88-vdW": [4.8, 7.3, 9.0], "HSE06-D3(BJ)": [3.2, 6.1, 8.0], "ωB97M-V": [3.4, 6.2, 8.1], "spread": [4.0, 3.2, 2.7]}}}, "fastest_reaction_by_r²SCAN+rVV10_at_250_C": {"equation": "O–H* + InMe₃ → O–InMe₂* + CH₄", "sort": "exchange of its Me with the face's O–H", "lengths_at_its_top_Å": {"O–H, parting": 1.21, "In–C, parting": 2.35, "H–C, forming": 1.44, "In–O, forming": 3.16}, "barrier_eV": {"r²SCAN+rVV10": 0.39, "rev-vdW-DF2": 0.35, "optB88-vdW": 0.36, "HSE06-D3(BJ)": 0.54, "ωB97M-V": 0.58, "spread": "0.23 eV (59%)"}, "top_eV": {"r²SCAN+rVV10": -0.94, "rev-vdW-DF2": -0.69, "optB88-vdW": -0.88, "HSE06-D3(BJ)": -0.83, "ωB97M-V": -0.77, "spread": "0.25 eV (27%)"}, "reaction_energy_with_the_by_product_in_the_gas_eV": {"r²SCAN+rVV10": -2.37, "rev-vdW-DF2": -2.1, "optB88-vdW": -2.31, "HSE06-D3(BJ)": -2.3, "ωB97M-V": -2.31, "spread": "0.27 eV (11%)"}, "desorption_barrier_of_the_by_product_eV": {"r²SCAN+rVV10": 0.24, "rev-vdW-DF2": 0.21, "optB88-vdW": 0.28, "HSE06-D3(BJ)": 0.26, "ωB97M-V": 0.25, "spread": "0.07 eV (29%)"}, "vibrations": "calculated and estimated", "log10_prefactor_per_second_at_250_C": 13.0}, "log10_rate_of_the_fastest_reaction_per_site_per_second": {"r²SCAN+rVV10": [4.3, 4.3, 4.2], "rev-vdW-DF2": [4.3, 4.2, 4.1], "optB88-vdW": [4.3, 4.3, 4.2], "HSE06-D3(BJ)": [4.3, 4.3, 4.2], "ωB97M-V": [4.3, 4.3, 4.2], "spread": [0.0, 0.1, 0.1]}, "other_reactions": [{"equation": "InMe₃ → InC₂H₆* + CH₃*", "doubts": ["Some of these results are doubtful; see the notes after them."], "r²SCAN+rVV10": {"top_eV": -0.96, "reaction_energy_eV": -1.51}, "notes_on_the_results": {"doubts": ["At 250 °C its product mostly falls back.", "Its reaction energy is that of a lower form of the product, to which no way was calculated."]}}, {"equation": "InMe₃ → InMe₂* + Me*", "doubts": ["Some of these results are doubtful; see the notes after them."], "r²SCAN+rVV10": {"top_eV": -0.96, "reaction_energy_eV": -1.51}, "notes_on_the_results": {"doubts": ["At 250 °C its product mostly falls back.", "Its reaction energy is that of a lower form of the product, to which no way was calculated."]}}], "notes_on_the_results": {"doubts": ["One of the face's protons moved to, or well towards, another atom under the bound molecule. The binding includes that, and no barrier to it was searched for."]}}}, "comparison": {"about": "These are calculated steps on ideal slabs, and no forecast of whether or where a film grows, even where the methods agree. A rule that we built on such steps called 22 of 50 published cases of selective deposition rightly (44%), where always saying “no selectivity” gets 25. What follows comes from the same states as the rates above. The precursor's uptake is how often an empty site gains it for at least a second. Where the bound molecule stays that long, every collision is assumed to count, less any that a calculated saddle before that state turns back. Otherwise it's the collisions times the chance of its likeliest reaction that leaves its central atom there. It has a range where a product can fall back or carry that atom off, or where the whole molecule, if it ignored its neighbours, would fill most sites but leaves within a second, as the further step that uses that state up takes a second or no time. Where r²SCAN+rVV10 has a by-product leave within that second, its calculated exit is the further step, and gives no range.", "log10_of_the_precursor's_uptake_on_Mo(110)_over_that_on_Al₂O₃": {"r²SCAN+rVV10": [0.0, 0.0, 0.0], "rev-vdW-DF2": [0.0, 0.0, 0.1], "optB88-vdW": [0.0, 0.0, 0.0], "spread": [0.0, 0.0, 0.1]}, "at_250_C": "By r²SCAN+rVV10, on Mo(110) the precursor is taken up by reacting (InMe₃ → InCH₃* + CH₃* + CH₃*, in which further bonds part too), at about 10^4 s⁻¹. On Mo(110) DFT didn't search for a barrier on the way to that path's start, so the rate may be too high. On Al₂O₃ the precursor is taken up by reacting (O–H* + InMe₃ → O–InMe₂* + CH₄), at about 10^4 s⁻¹. Its calculated uptake is within tenfold on the two by all 3 methods. It's over 1 s⁻¹ on both by all 3 methods."}, "run_times": {"about": "Measured hours of all the calculations that this pair draws on, most of which other records share. A card is a GPU.", "programs": ["dft", "dft", "PET-MAD-S 1.6.0", "simple-dftd3 1.7"], "r²SCAN+rVV10": {"core_hours": 276.33}, "rev-vdW-DF2": {"core_hours": 10.69}, "optB88-vdW": {"core_hours": 9.63}, "HSE06-D3(BJ)": {"core_hours": 14.33}, "ωB97M-V": {"core_hours": 56.76, "card_hours": 0.01}, "searches, and other runs": {"core_hours": 101.09, "card_hours": 0.06}}}